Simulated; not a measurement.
{"formula": "Rb3PbSn2Cl9", "space_group": "P-3m1", "property": "electric field gradients and quadrupole couplings", "method": {"name": "r²SCAN+rVV10", "program": "dft", "known_error": "In our tests on 74 crystals, 83 quadrupole couplings of various elements lay typically 10% from the measured ones, and within 25% four times in five, though small ones can be far off."}, "notes": ["The gradients are for atoms at rest. Vzz is the tensor's principal value of largest size. A coupling is the size of eQVzz/h, for the isotope's tabulated quadrupole moment Q (Stone, IAEA, INDC(NDS)-0833, 2021). A site's number counts its element's sites in the structure's order.", "Spin–orbit coupling is left out, which can move the gradients at and beside Pb and Sn. In our tests it moved some heavy elements' by next to nothing, and Bi's in Bi₂Se₃ by over half.", "We haven't compared a gradient at Pb with measurement, so the known error doesn't cover it.", "The remaining notes are on the crystal's structure and ground state.", "Without spin–orbit coupling, the gap in r²SCAN+rVV10 of a compound of Pb, Bi or Po can be far wider than the real one, as it is in PbTe and Bi₂Te₃.", "With spin–orbit coupling a gap in r²SCAN+rVV10 is usually too narrow, so it needn't be nearer the real one than the gap without."], "values": {"sites": {"Rb1": {"Vzz_1e21_V_per_m2": -0.56, "asymmetry": 0.0, "isotope": "87Rb", "quadrupole_coupling_size_MHz": 1.81, "highest_NQR_line_MHz": 0.905}, "Rb2": {"Vzz_1e21_V_per_m2": 0.109, "asymmetry": 0.0, "isotope": "87Rb", "quadrupole_coupling_size_MHz": 0.352, "highest_NQR_line_MHz": 0.176}, "Pb": {"Vzz_1e21_V_per_m2": -5.45, "asymmetry": 0.0}, "Sn": {"Vzz_1e21_V_per_m2": 0.29, "asymmetry": 0.0}, "Cl1": {"Vzz_1e21_V_per_m2": 8.26, "asymmetry": 0.08, "Vzz_axis": "towards a neighbouring Sn", "isotope": "35Cl", "quadrupole_coupling_size_MHz": 16.3, "highest_NQR_line_MHz": 8.17}, "Cl2": {"Vzz_1e21_V_per_m2": 8.94, "asymmetry": 0.09, "Vzz_axis": "along its bonds to Pb and Sn", "isotope": "35Cl", "quadrupole_coupling_size_MHz": 17.7, "highest_NQR_line_MHz": 8.85}}}, "structure": {"cell": {"a": 7.767, "c": 9.809}, "sites": [["Rb", "1a", 0, 0, 0], ["Rb", "2d", "1/3", "2/3", 0.2811], ["Pb", "1b", 0, 0, 0.5], ["Sn", "2d", "1/3", "2/3", 0.831], ["Cl", "3e", 0.5, 0, 0], ["Cl", "6i", 0.1637, 0.8363, 0.6796]], "relaxed_in": "r²SCAN+rVV10", "starting_structure": "a calculated one from the Alexandria database"}, "ground_state": {"method": "r²SCAN+rVV10", "program": "dft", "energy_above_hull_meV_per_atom": 80, "magnetic_order": "none"}, "notes_on_the_results": {"notes": ["By Löwdin's projections, Cl1's p orbital along the axis of Vzz holds 1.70 electrons, and the two across it 1.93 each on average; Cl2's p orbital along the axis of Vzz holds 1.69 electrons, and the two across it 1.93 each on average. These counts move charge from anions to cations, so they compare only between sites with like neighbours, and to about 0.03 electron. In our tests such counts followed large changes of a gradient, but not always those of about 10%."]}, "run_times": {"this_property": ["r²SCAN+rVV10 single point with electric field gradients (15 atoms, 100 k-points): 34 s on 4 vCPUs (Intel Xeon).", "r²SCAN+rVV10 single point (15 atoms, 100 k-points): 59 s on 4 vCPUs (Intel Xeon).", "Together these used 6.2 vCPU-minutes."]}}